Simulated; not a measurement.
{"material": "amorphous SiO₂/largely crystalline HfO₂ with an oxide layer of 75% Be and 25% Ce", "family": "dipole layers between amorphous silica and largely crystalline hafnia", "design": {"dopant": "Be", "codopant": "Ce", "share": 25}, "added_cations_1e14_per_cm2": {"Be": 5.44, "Ce": 1.81}, "method": "Learned potentials made this structure. NEP89 quenched the two films, and PET-MAD relaxed them, and then, with every mass set to 25 u, melted the middle of the stack at 5000 K, held it at 3200 K for 4.5 ps, cooled it to 1400 K in 9 ps and then to 100 K, and relaxed it. r²SCAN at 500 eV (PAW, Γ point, dipole correction) then relaxed it for up to 12 steps, towards 0.12 eV/Å. Atoms tagged 0 stayed where the potentials put them, and those tagged 2 moved as one body. The undoped stacks' and crystalline oxides' values were calculated beforehand in the DFT code, with the same PAW files. A threshold shift is the vacuum step of a blank, which is the same stack with a layer of HfO₂, less this stack's.", "check_against_measurements": "This method missed its check: for six elements, differences between mean shifts were 0.32 V off, where 0.25 was allowed and predicting no change gives 0.44. That supports a large change's direction, and not its size. The other quantities are unchecked. No measured shift was compared for Be. No measured shift was compared for Ce.", "limits": "There is no silicon channel, gate metal or fixed charge, and the layer was put at the interface by hand. The potentials have no explicit long-range electrostatics. PET-MAD's energies favour large dipoles more than r²SCAN's do, so it probably exaggerates differences between layers. The slab's free faces can set its gap. The melt's height is fixed by an assumed volume for each oxide, which the added thickness mostly repeats.", "note": "This is one small glass. Its step scatters from glass to glass by 0.6 to 1.2 V, depending on the layer, so only the mean of many is a prediction. A state's shares are as the DFT code divides it among the atoms, and another division would give other shares.", "zero_of_the_shifts": "The blank only adds HfO₂ to HfO₂, which should shift nothing, yet its vacuum step lies 0.26 ± 0.05 V from that of the stack with no layer, for an unknown cause. So the zero of these shifts is unsure by about that much, and those from the blank were mostly more negative than the measured ones. This layer's mean shift is negative from the blank and positive from the stack with no layer, so the calculation doesn't show which way it moves a threshold.", "threshold_shift_of_all_cells_V": {"mean": -0.1, "standard_error": 0.067, "cells": 124, "mean_from_the_stack_with_no_layer": 0.153}, "r2SCAN": {"vacuum_step_hafnia_less_silica_eV": -1.423, "slab_gap_eV": 1.093, "highest_filled_state_shares": {"O": 0.95, "Si": 0.0, "Hf": 0.05, "Ce": 0.0, "Be": 0.0}, "lowest_empty_state_shares": {"O": 0.04, "Si": 0.0, "Hf": 0.0, "Ce": 0.95, "Be": 0.0}, "threshold_shift_V": -0.254, "largest_force_left_eV_per_angstrom": 0.065, "dopants": {"Be": {"effective_coordination_number": 3.21, "oxygen_bond_angstrom": 1.579, "share_of_its_oxygens_on_Si": 0.33, "share_of_its_oxygens_on_Hf": 0.72}, "Ce": {"effective_coordination_number": 5.99, "oxygen_bond_angstrom": 2.329, "share_of_its_oxygens_on_Si": 0.42, "share_of_its_oxygens_on_Hf": 0.58}}, "Si_O_Si_bridges": 43, "oxygens_on_one_Si": 10, "O_O_bonds": 0}, "structure_from_the_learned_potentials": {"cell_angstrom": [10.5, 10.5, 28.0], "elements": "O O O O Si O O Si Si Si O O Si O O O O Si Si O O O O O Si Si O Si O O O O O Si Si Si O Si Si Si Si O O O O O O Si O O O O O O O O O O Si Si Si O O Si O O Si O O O Si O O O Hf O O Hf O O O Hf O O Hf O Hf Hf O O O O Hf Hf Hf O O O Hf Hf O O O O O O O Hf Hf Hf Hf O O Hf Hf O O O O Hf O O Hf Hf O Hf O Hf O O O Hf O O O O O O Hf O O O O O Ce Be Be O O O Be O Be O O O O Be Ce O Be O", "tags": "010010111110011101101110100110101000000001110010011010100001000001101110212112121222212221121112211222222211111112221111121121121212121222221211111111111111111111", "positions_angstrom": [[6.782, 2.084, 7.449], [9.125, 8.488, 10.587], [2.41, 1.189, 8.247], [6.141, 0.869, 5.21], [0.824, 6.456, 12.082], [6.708, 7.78, 6.478], [5.918, 6.513, 12.298], [10.428, 0.95, 11.388], [10.211, 5.306, 9.718], [4.629, 1.704, 15.399], [4.418, 4.459, 12.924], [4.824, 8.987, 5.331], [7.979, 6.825, 6.896], [4.168, 2.214, 16.853], [4.807, 6.144, 9.737], [0.704, 6.38, 10.457], [10.348, 5.186, 8.132], [2.495, 0.361, 9.659], [8.236, 7.396, 9.785], [9.706, 1.882, 7.852], [1.33, 0.94, 10.599], [7.93, 9.534, 16.518], [8.72, 5.864, 10.142], [5.014, 4.557, 7.647], [5.267, 0.778, 11.135], [10.426, 5.354, 6.516], [1.465, 5.712, 6.064], [0.78, 3.588, 11.846], [2.151, 9.307, 9.283], [2.702, 5.34, 8.342], [0.126, 3.883, 10.375], [10.083, 3.88, 5.96], [10.492, 2.259, 12.349], [9.359, 0.531, 8.686], [7.016, 2.098, 5.837], [4.957, 0.007, 5.938], [5.346, 5.989, 5.388], [6.513, 0.741, 8.306], [1.21, 9.049, 7.97], [5.143, 7.518, 5.998], [9.977, 2.309, 6.306], [6.71, 7.753, 10.124], [10.113, 10.166, 12.326], [0.546, 4.968, 12.702], [9.336, 6.486, 6.021], [7.905, 10.429, 8.325], [3.892, 0.334, 10.394], [2.366, 6.455, 7.215], [0.948, 1.643, 5.971], [4.283, 8.133, 11.375], [6.192, 1.122, 9.835], [7.331, 5.355, 7.085], [8.001, 8.648, 13.042], [8.602, 1.874, 5.497], [4.054, 3.78, 10.12], [1.222, 7.476, 7.76], [6.362, 3.542, 5.436], [3.753, 7.246, 6.861], [2.174, 0.802, 6.651], [5.419, 7.117, 10.868], [5.979, 4.816, 6.366], [10.334, 9.829, 8.245], [5.356, 10.391, 7.536], [4.13, 4.898, 8.963], [1.809, 9.721, 6.622], [2.323, 9.653, 12.437], [3.948, 3.446, 11.733], [3.577, 0.885, 5.83], [9.305, 0.964, 10.237], [4.871, 2.139, 11.937], [9.347, 8.75, 12.166], [8.545, 7.534, 8.216], [7.61, 5.742, 20.964], [5.736, 6.969, 19.118], [2.358, 6.862, 21.26], [5.907, 8.33, 14.284], [7.839, 1.924, 16.982], [9.36, 1.61, 21.262], [9.529, 9.606, 18.582], [7.608, 8.269, 20.772], [0.233, 9.963, 15.103], [4.108, 4.278, 22.36], [4.1, 3.021, 20.777], [5.858, 8.234, 22.723], [2.358, 1.613, 21.262], [7.077, 4.352, 17.029], [5.86, 6.86, 21.255], [4.108, 9.527, 22.358], [2.361, 5.428, 22.79], [2.346, 3.251, 11.907], [4.179, 7.699, 16.889], [0.605, 8.268, 20.774], [5.94, 9.098, 16.202], [2.114, 10.176, 14.236], [4.201, 2.993, 18.642], [5.862, 5.426, 22.784], [0.606, 3.019, 20.779], [5.48, 0.338, 15.557], [7.924, 8.433, 18.373], [5.859, 1.611, 21.26], [9.359, 2.983, 22.732], [2.356, 8.235, 22.73], [5.858, 0.175, 22.787], [2.36, 0.177, 22.788], [4.108, 0.496, 20.968], [7.608, 3.018, 20.776], [5.841, 1.769, 19.131], [9.27, 0.641, 16.206], [7.347, 2.982, 18.633], [0.609, 2.705, 18.539], [5.59, 5.716, 17.493], [5.774, 4.304, 19.013], [9.406, 6.926, 18.508], [0.608, 9.524, 22.359], [7.609, 9.523, 22.357], [9.359, 0.173, 22.788], [2.398, 2.11, 19.159], [5.926, 9.365, 18.246], [3.715, 4.791, 17.693], [0.936, 8.833, 18.772], [2.6, 9.831, 18.642], [7.609, 0.494, 20.97], [10.378, 6.09, 16.812], [7.833, 3.315, 15.37], [9.358, 8.232, 22.726], [4.096, 8.504, 18.753], [2.336, 7.278, 19.156], [7.61, 4.277, 22.357], [1.013, 8.153, 16.878], [9.358, 5.426, 22.786], [3.295, 1.247, 14.564], [0.609, 4.275, 22.363], [9.218, 4.879, 15.727], [5.858, 2.986, 22.728], [5.947, 10.264, 12.154], [0.609, 0.492, 20.969], [0.611, 5.741, 20.97], [2.357, 2.985, 22.734], [9.361, 6.86, 21.257], [4.1, 8.271, 20.774], [2.817, 8.474, 14.917], [4.108, 5.744, 20.969], [9.267, 2.308, 19.195], [2.301, 7.012, 12.372], [4.216, 6.787, 13.718], [2.849, 8.422, 11.741], [0.089, 8.564, 15.672], [5.688, 2.844, 14.818], [9.608, 7.421, 15.443], [6.995, 7.2, 16.752], [5.559, 4.261, 14.079], [8.93, 1.82, 14.707], [2.526, 7.587, 16.218], [0.953, 4.515, 17.762], [1.93, 6.09, 16.083], [5.264, 5.63, 15.15], [7.209, 4.613, 13.908], [2.339, 5.098, 17.166], [7.75, 6.589, 14.531], [0.325, 1.488, 17.068], [6.536, 9.219, 13.049], [10.228, 7.48, 12.714]]}, "structure_after_r2SCAN": {"cell_angstrom": [10.5, 10.5, 28.0], "elements": "O O O O Si O O Si Si Si O O Si O O O O Si Si O O O O O Si Si O Si O O O O O Si Si Si O Si Si Si Si O O O O O O Si O O O O O O O O O O Si Si Si O O Si O O Si O O O Si O O O Hf O O Hf O O O Hf O O Hf O Hf Hf O O O O Hf Hf Hf O O O Hf Hf O O O O O O O Hf Hf Hf Hf O O Hf Hf O O O O Hf O O Hf Hf O Hf O Hf O O O Hf O O O O O O Hf O O O O O Ce Be Be O O O Be O Be O O O O Be Ce O Be O", "tags": "010010111110011101101110100110101000000001110010011010100001000001101110212112121222212221121112211222222211111112221111121121121212121222221211111111111111111111", "positions_angstrom": [[6.782, 2.084, 7.449], [9.138, 8.499, 10.567], [2.41, 1.189, 8.247], [6.141, 0.869, 5.21], [0.818, 6.448, 12.045], [6.708, 7.78, 6.478], [5.996, 6.483, 12.274], [10.436, 0.955, 11.376], [10.184, 5.297, 9.71], [4.614, 1.646, 15.274], [4.417, 4.467, 12.85], [4.824, 8.987, 5.331], [7.979, 6.825, 6.896], [4.17, 2.116, 16.743], [4.817, 6.13, 9.744], [0.694, 6.367, 10.428], [10.348, 5.186, 8.132], [2.496, 0.354, 9.655], [8.245, 7.405, 9.779], [9.706, 1.882, 7.852], [1.34, 0.958, 10.592], [7.893, 9.477, 16.39], [8.702, 5.868, 10.153], [5.014, 4.557, 7.647], [5.262, 0.766, 11.116], [10.426, 5.354, 6.516], [1.465, 5.712, 6.064], [0.757, 3.588, 11.83], [2.147, 9.302, 9.284], [2.702, 5.34, 8.342], [0.09, 3.874, 10.367], [10.083, 3.88, 5.96], [10.49, 2.257, 12.346], [9.359, 0.531, 8.686], [7.016, 2.098, 5.837], [4.957, 0.007, 5.938], [5.346, 5.989, 5.388], [6.513, 0.741, 8.306], [1.21, 9.049, 7.97], [5.143, 7.518, 5.998], [9.977, 2.309, 6.306], [6.717, 7.766, 10.106], [10.134, 10.167, 12.314], [0.519, 4.973, 12.682], [9.336, 6.486, 6.021], [7.905, 10.429, 8.325], [3.898, 0.292, 10.375], [2.366, 6.455, 7.215], [0.948, 1.643, 5.971], [4.316, 8.073, 11.411], [6.183, 1.14, 9.826], [7.331, 5.355, 7.085], [8.01, 8.642, 13.008], [8.602, 1.874, 5.497], [4.04, 3.756, 10.089], [1.222, 7.476, 7.76], [6.362, 3.542, 5.436], [3.753, 7.246, 6.861], [2.174, 0.802, 6.651], [5.463, 7.087, 10.861], [5.979, 4.816, 6.366], [10.334, 9.829, 8.245], [5.356, 10.391, 7.536], [4.13, 4.898, 8.963], [1.809, 9.721, 6.622], [2.307, 9.609, 12.348], [3.926, 3.425, 11.693], [3.577, 0.885, 5.83], [9.306, 0.966, 10.237], [4.833, 2.116, 11.919], [9.362, 8.757, 12.145], [8.545, 7.534, 8.216], [7.587, 5.716, 20.843], [5.706, 6.925, 18.99], [2.335, 6.835, 21.14], [5.884, 8.272, 14.192], [7.823, 1.87, 16.874], [9.337, 1.583, 21.141], [9.519, 9.541, 18.418], [7.585, 8.242, 20.651], [0.214, 9.897, 15.023], [4.085, 4.251, 22.24], [4.077, 2.994, 20.656], [5.836, 8.207, 22.602], [2.335, 1.586, 21.141], [7.073, 4.307, 16.92], [5.838, 6.833, 21.134], [4.085, 9.5, 22.238], [2.338, 5.401, 22.669], [2.326, 3.271, 11.887], [4.137, 7.65, 16.762], [0.582, 8.241, 20.653], [5.913, 9.066, 16.098], [2.08, 10.14, 14.138], [4.173, 2.929, 18.518], [5.839, 5.399, 22.663], [0.584, 2.992, 20.658], [5.481, 0.286, 15.385], [7.91, 8.373, 18.237], [5.837, 1.584, 21.139], [9.336, 2.956, 22.611], [2.333, 8.208, 22.609], [5.836, 0.148, 22.666], [2.337, 0.15, 22.667], [4.085, 0.469, 20.847], [7.585, 2.991, 20.655], [5.824, 1.727, 19.012], [9.255, 0.582, 16.106], [7.327, 2.935, 18.52], [0.587, 2.661, 18.42], [5.562, 5.645, 17.391], [5.739, 4.253, 18.897], [9.378, 6.853, 18.35], [0.586, 9.497, 22.238], [7.586, 9.496, 22.236], [9.337, 0.146, 22.668], [2.37, 2.062, 19.036], [5.892, 9.313, 18.124], [3.692, 4.712, 17.536], [0.926, 8.768, 18.648], [2.574, 9.775, 18.493], [7.587, 0.467, 20.849], [10.379, 6.024, 16.671], [7.807, 3.244, 15.268], [9.335, 8.205, 22.606], [4.073, 8.449, 18.634], [2.316, 7.227, 19.029], [7.588, 4.25, 22.236], [1.0, 8.063, 16.756], [9.335, 5.399, 22.665], [3.268, 1.214, 14.448], [0.587, 4.248, 22.242], [9.198, 4.82, 15.595], [5.835, 2.959, 22.607], [5.953, 10.252, 12.125], [0.587, 0.465, 20.848], [0.588, 5.714, 20.849], [2.335, 2.958, 22.613], [9.338, 6.832, 21.136], [4.077, 8.244, 20.653], [2.802, 8.443, 14.804], [4.085, 5.718, 20.848], [9.248, 2.244, 19.074], [2.31, 6.97, 12.317], [4.208, 6.749, 13.651], [2.861, 8.378, 11.699], [0.066, 8.501, 15.574], [5.662, 2.805, 14.713], [9.586, 7.362, 15.317], [6.971, 7.142, 16.614], [5.549, 4.235, 14.003], [8.901, 1.748, 14.602], [2.51, 7.532, 16.098], [0.936, 4.451, 17.598], [1.939, 6.027, 15.92], [5.257, 5.569, 15.076], [7.189, 4.58, 13.818], [2.32, 5.018, 16.996], [7.718, 6.542, 14.444], [0.313, 1.446, 16.951], [6.536, 9.187, 12.997], [10.256, 7.496, 12.681]]}, "run_times": ["melt and quench of 2 cells with the learned potential PET-MAD, 64 runs (162 atoms): 1,854 to 4,591 s each on 4 vCPUs (AMD EPYC, Intel Xeon).", "r²SCAN relaxation, 128 runs (162 atoms): 320 to 6,192 s each on 16 vCPUs (AMD EPYC, Intel Xeon).", "HSE06 single point, 4 runs (162 atoms): 455 to 1,738 s each on 16 vCPUs (AMD EPYC, Intel Xeon)."]}